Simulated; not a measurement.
{"formula": "Cs4Mg2PbSn", "space_group": "Amm2", "property": "relaxed structure and formation energy", "method": {"name": "r²SCAN", "program": "dft", "known_error": "On alloys and other crystals with few anions or none in our tests, it missed measured formation enthalpies by 0.05 eV per atom and volumes by 1.5% on average. Its competing phases and elements may have used any of our builds. Put on one zero, their energies agreed within 0.13 meV per atom in nine of ten, but about one magnetic run in fifty ended in another state."}, "notes": ["A learned potential took the relaxation's first steps, and DFT finished it. No distortion of lower symmetry was looked for, except any that an order of spins or orbitals brings, so the crystal may be unstable against one.", "The values with spin–orbit coupling rest on a further run, with no atom moved. All the others leave it out.", "The hull is built from a list of measured and predicted phases of these elements, in the same method. Most of those were relaxed by a learned potential and then loosely by DFT, which in a few left the potential's cell as it was.", "Without spin–orbit coupling, which lowers free atoms of Tl, Pb, Bi and Po, the cohesive energy is too high.", "A label such as Cs1 counts that element's sites, in the structure's order.", "The formation energy is relative to bcc Cs, hcp Mg, fcc Pb and grey Sn.", "Our list of phases has no other structure of this formula, so none was compared.", "Without spin–orbit coupling, the gap in r²SCAN of a compound of Pb, Bi or Po can be far wider than the real one, as it is in PbTe and Bi₂Te₃."], "caution": "Some of these results are doubtful; see the notes after them.", "structure": {"cell": {"a": 6.953, "b": 12.219, "c": 9.142}, "sites": [["Cs", "4d", 0, 0.1669, 0], ["Cs", "4e", 0.5, 0.1688, 0.2738], ["Mg", "4c", 0.2513, 0, 0.6402], ["Pb", "2a", 0, 0, 0.3969], ["Sn", "2b", 0.5, 0, 0.8794]], "relaxed_in": "r²SCAN", "before_relaxation": {"source": "a calculated one from the Open Quantum Materials Database", "space_group": "Amm2", "cell": {"a": 7.052, "b": 12.215, "c": 9.035}, "sites": [["Cs", "4d", 0, 0.1688, 0], ["Cs", "4e", 0.5, 0.1708, 0.2851], ["Mg", "4c", 0.2523, 0, 0.6467], ["Pb", "2a", 0, 0, 0.3979], ["Sn", "2b", 0.5, 0, 0.8914]]}}, "values": {"formation_energy_eV_per_atom": -0.249, "energy_above_hull_meV_per_atom": 0, "cohesive_energy_eV_per_atom": 1.78, "band_gap_eV": 0.49, "gap_is_direct": true, "least_direct_gap_eV": 0.49, "density_g_per_cm3": 3.87, "volume_Å3_per_atom": 48.55, "magnetic_order": "none", "formation_energy_with_spin_orbit_eV_per_atom": -0.258, "band_gap_with_spin_orbit_eV": 0.44, "least_direct_gap_with_spin_orbit_eV": 0.48, "dimensions_of_bonding": 3, "is_polar": true, "nearest_neighbours_Å": {"Mg–Sn": 2.79, "Mg–Pb": 2.83, "Cs–Cs": 4.08}, "neighbours": {"Cs1": "7 Cs at 4.08 to 5.00 Å, 2 Pb at 4.16 and 4.18 Å, 2 Sn at 4.18 Å and 4 Mg (2 at 4.25 and 2 at 4.61 Å)", "Cs2": "7 Cs at 4.12 to 4.98 Å, 2 Sn at 4.15 and 4.16 Å, 2 Pb at 4.20 Å and 4 Mg (2 at 4.30 and 2 at 4.57 Å)", "Mg": "1 Sn at 2.79 Å, 1 Pb at 2.83 Å (Sn–Mg–Pb 180°), 2 Mg at 3.46 and 3.50 Å and 8 Cs at 4.25 to 4.61 Å", "Pb": "2 Mg at 2.83 Å (76° apart) and 8 Cs (2 at 4.16, 2 at 4.18 and 4 at 4.20 Å)", "Sn": "2 Mg at 2.79 Å (77° apart) and 8 Cs (2 at 4.15, 2 at 4.16 and 4 at 4.18 Å)"}, "lowest_mixture_of_other_formulas": [{"formula": "Cs2MgPb", "space_group": "Cmcm", "share_of_atoms": 0.5, "formation_energy_eV_per_atom": -0.246, "structure_is_from": "OQMD"}, {"formula": "Cs2MgSn", "space_group": "Cmcm", "share_of_atoms": 0.5, "formation_energy_eV_per_atom": -0.251, "structure_is_from": "Alexandria"}], "energy_above_that_mixture_meV_per_atom": 0}, "notes_on_the_results": {"notes": ["With a gap as narrow as this crystal's, r²SCAN can put the wrong valley lowest, as it does in Ge.", "No moments survive from a start with parallel spins.", "The band gap is direct, at Γ.", "Spin–orbit coupling changes the gap by at most a third, and on average narrows the direct gaps by under a third of the least one, so the bands are taken not to be inverted by it."]}, "run_times": {"relaxation_and_ground_state": ["The learned potential PET-MAD, first guess at the structure, which DFT may not use (8 atoms): 11 s on 4 vCPUs (AMD EPYC).", "r²SCAN single point, 2 runs (8 atoms): 7 s (36 k-points) and 11 s (24 k-points, spin-polarised) on 4 vCPUs (AMD EPYC).", "r²SCAN relaxation (8 atoms, 54 k-points, 6 steps): 20 s on 4 vCPUs (AMD EPYC).", "r²SCAN relaxation (8 atoms, 96 k-points, 2 steps): 5 s on 16 vCPUs (AMD EPYC).", "r²SCAN single point with band energies (8 atoms, 72 k-points, bands at 63 k-points): 7 s on 16 vCPUs (AMD EPYC).", "r²SCAN single point with band energies (8 atoms, 72 k-points, bands at 4 k-points): 14 s on 4 vCPUs (Intel Xeon).", "r²SCAN+SOC single point with band energies, 2 runs (8 atoms, 36 k-points): 7 s (bands at 10 k-points) and 22 s (with a search for the band edges over many further k-points) on 16 vCPUs.", "Together these used 15 vCPU-minutes."]}}